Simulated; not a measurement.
{"formula": "Cs2RbRhF6", "space_group": "Fm-3m", "property": "relaxed structure and formation energy", "method": {"name": "r²SCAN", "program": "dft", "known_error": "On oxides and halides in our tests, it missed measured formation enthalpies by 0.07 eV per atom and volumes by 1% on average. Its competing phases and elements may have used any of our builds. Put on one zero, their energies agreed within 0.13 meV per atom in nine of ten, but about one magnetic run in fifty ended in another state."}, "notes": ["A learned potential took the relaxation's first steps, and DFT finished it. No distortion of lower symmetry was looked for, except any that an order of spins or orbitals brings, so the crystal may be unstable against one.", "The hull is built from a list of measured and predicted phases of these elements, in the same method. Most of those were relaxed by a learned potential and then loosely by DFT, which in a few left the potential's cell as it was.", "In our tests the cohesive energies of 22 transition metals missed by 0.4 eV per atom on average, and a compound carries its elements' errors in proportion.", "The formation energy is relative to bcc Cs, bcc Rb, fcc Rh and F₂ molecules.", "Our list of phases has no other structure of this formula, so none was compared.", "In our tests on compounds of Rh, Ir, Pd, Pt or Au with oxygen or a halogen, the gap in r²SCAN was typically 30 to 50% narrower than HSE06's, which may itself be too wide."], "structure": {"cell": {"a": 9.25}, "sites": [["Cs", "8c", 0.25, 0.25, 0.25], ["Rb", "4a", 0, 0, 0], ["Rh", "4b", 0.5, 0.5, 0.5], ["F", "24e", 0.2853, 0, 0]], "relaxed_in": "r²SCAN", "before_relaxation": {"source": "a calculated one from the Open Quantum Materials Database", "space_group": "Fm-3m", "cell": {"a": 9.079}, "sites": [["Cs", "8c", 0.25, 0.25, 0.25], ["Rb", "4a", 0, 0, 0], ["Rh", "4b", 0.5, 0.5, 0.5], ["F", "24e", 0.2805, 0, 0]]}}, "values": {"formation_energy_eV_per_atom": -2.637, "energy_above_hull_meV_per_atom": 0, "cohesive_energy_eV_per_atom": 3.92, "band_gap_eV": 2.8, "gap_is_direct": true, "least_direct_gap_eV": 2.8, "density_g_per_cm3": 4.77, "volume_Å3_per_atom": 19.79, "magnetic_order": "none", "dimensions_of_bonding": 3, "is_polar": false, "nearest_neighbours_Å": {"Rh–F": 1.99, "Rb–F": 2.64, "Cs–F": 3.29}, "neighbours": {"Cs": "12 F at 3.29 Å [CsF₁₂ cuboctahedron]", "Rb": "6 F at 2.64 Å [RbF₆ octahedron]", "Rh": "6 F at 1.99 Å [RhF₆ octahedron]", "F": "1 Rh at 1.99 Å, 1 Rb at 2.64 Å and 4 Cs at 3.29 Å"}, "lowest_mixture_of_other_formulas": [{"formula": "Cs3RhF6", "space_group": "C2/m", "share_of_atoms": 0.667, "formation_energy_eV_per_atom": -2.61, "structure_is_from": "OQMD"}, {"formula": "Rb3RhF6", "space_group": "P2_1/c", "share_of_atoms": 0.333, "formation_energy_eV_per_atom": -2.605, "structure_is_from": "Alexandria"}], "energy_above_that_mixture_meV_per_atom": -28}, "notes_on_the_results": {"notes": ["The relaxed crystal is itself among the listed phases, one from OQMD.", "No moments survive from a start with parallel spins.", "The band gap is direct, at X."]}, "run_times": {"relaxation_and_ground_state": ["The learned potential PET-MAD, first guess at the structure, which DFT may not use (10 atoms): 12 s on 4 vCPUs (AMD EPYC).", "r²SCAN single point, 2 runs (10 atoms): 7 s (4×4×4 k-mesh, spin-polarised) and 8 s (6×6×6 k-mesh) on 4 vCPUs (AMD EPYC).", "r²SCAN relaxation (10 atoms, 4×4×4 k-mesh, 5 steps): 8 s on 4 vCPUs (AMD EPYC).", "r²SCAN single point with band energies, 3 runs (10 atoms, 4×4×4 k-mesh): from 6 s (bands at 32 k-points) to 9 s (bands at 15 k-points) on 4 vCPUs (AMD EPYC), summing to 23 s.", "Together these used 3.9 vCPU-minutes."]}}